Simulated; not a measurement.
{"formula": "BaIr2AsP", "space_group": "I4mm", "property": "optical response and colour of a metal", "method": {"name": "r²SCAN", "program": "dft", "known_error": "In our tests on 21 metals, its reflectance near 633 nm missed the measured one by 4 percentage points in the median, but by 19 to 28 in copper, TiN and AuAl₂, and in an earlier test by 38 in VN."}, "notes": ["The spectrum is that of independent particles, without local fields or spin–orbit coupling. The free electrons' damping isn't calculated, but taken as 0.1 eV. The transitions between bands are smeared by 0.1 eV, and their lifetimes, which would smooth peaks and dips, are left out.", "A reflectance is a flat surface's at normal incidence, and the colour is that of its mirror reflection in daylight. They and ε are means over polarisations. The film is free-standing and has that mean ε, and the sunlight is AM1.5G. The sphere is far smaller than the wavelength, and a value for a range is a mean over photon energy. The dip is the lowest clear local minimum from 390 to 750 nm, and its place is only rough.", "The lowest plasmon is taken as the first energy at which ε₁ rises through zero with an ε₂ under 2, or under 5 if that zero is sharp. The strongest peak of energy loss can lie far higher. Over 8 eV ε₁ often grazes zero, so the plasmon can be many eV wide, and another zero could have counted. Its energy hasn't been tested against measurement."], "values": {"unscreened_plasma_energy_of_free_electrons_eV": 4.17, "polarisation_of_plasmon_and_onset": "none, as they are those of the mean ε", "lowest_plasmon_eV": 14.43, "interband_onset_eV": null, "reflectance_percent": {"450 nm": 34, "550 nm": 37, "633 nm": 40, "650 nm": 41}, "permittivity_at_633_nm": {"ε1": 4.4, "ε2": 11}, "dip_in_reflectance": {"wavelength_nm": 480, "reflectance_percent": 34}, "interband_ε2": {"0.5 eV": 3.5, "0.75 eV": 5.1, "1 eV": 9.4, "1.25 eV": 14, "1.5 eV": 12, "2 eV": 11, "3 eV": 9.6, "5 eV": 7.4}, "colour_CIELAB": {"L*": 68, "a*": 3, "b*": 4, "C*": 5}, "sunlight_absorbed_by_an_opaque_piece_percent": 56, "daylight_through_a_10_nm_film_percent": 39, "width_of_hyperbolic_range_eV": 0.0, "absorption_of_a_small_sphere_in_water_um2_per_um3": {"400 to 700 nm": 15, "700 to 1350 nm": 8.6}, "mean_interband_ε2_from_800_to_2500_nm": 9.0}, "structure": {"cell": {"a": 4.007, "c": 12.931}, "sites": [["Ba", "2a", 0, 0, 0], ["Ir", "4b", 0, 0.5, 0.2368], ["As", "2a", 0, 0, 0.3499], ["P", "2a", 0, 0, 0.6434]], "relaxed_in": "r²SCAN", "starting_structure": "a calculated one from the Open Quantum Materials Database"}, "ground_state": {"method": "r²SCAN", "program": "dft", "energy_above_hull_meV_per_atom": 6, "magnetic_order": "none"}, "notes_on_the_results": {"notes": ["The free electrons' plasma energy is 4.17 eV (4.2 across c and 4.1 along c). The mean ε₁ first rises through zero at 0.91 eV, but with an ε₂ of 9.7 that is too damped to count as a plasmon. The lowest zero that is sharp, or has little loss, is the plasmon at 14.43 eV.", "Up to 8 eV, the mean ε₂ of the transitions between bands has local peaks of 14 at 1.3 eV and 13 at 3.6 eV. It is already over 1 at 0.3 eV, the lowest energy that is looked at, so no onset is given. A clear window, in which it stays under 1 just above the plasmon, is looked for only where the plasmon lies under 5 eV.", "Between 0.5 and 5 eV, a small sphere of it in water absorbs with its most prominent peak at 4.21 eV, where its cross-section for each volume is 44 μm² per μm³ and ε is −1.7 + 7.8i for the polarisation that absorbs most. The sphere's plasmon needs ε₁ near −3.5 and a small ε₂.", "From 4.95 eV to 6.56 eV, ε₁ is negative for one polarisation and positive for another, and that is the widest of several such stretches. But to count as hyperbolic it has to be larger in size than ε₂ in both, and no such range is 0.05 eV wide. Within that stretch it comes nearest at 5.64 eV, where ε is −0.99 + 6.2i across c and 4.6 + 8.7i along c."]}, "run_times": {"this_property": ["r²SCAN single point with independent-particle optics (5 atoms, 576 k-points, 79 bands, k·p interpolation between the k-points): 54 s on 4 vCPUs (AMD EPYC)."]}}